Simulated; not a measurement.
{"formula": "BaS2", "space_group": "C2/c", "property": "point defect", "of": {"defect": "P on S's site"}, "method": {"name": "DD-RSH-CAM supercell at one k-point, with the atoms held where r²SCAN+rVV10 left them after a search in PBEsol, and corrected for its size", "program": "VASP 6.6.1, with our DFT code for the band gap and the permittivities, and pydefect 0.10.1 for the correction", "known_error": "Four deep acceptors' levels were 0.4 to 1.2 eV deeper than measured."}, "notes": ["Charges from +1 to −1 were calculated, in a supercell of 48 atoms whose images lie 9.5 Å apart. There, at one mean-value k-point, away from Γ, VASP relaxed twelve defect structures with PBEsol, and then, with r²SCAN+rVV10, the best at each charge that the defect held. A relaxation stops, often at its first step in the second functional, once it is predicted to gain under 4 meV more in the first or 8 meV in the second, and that gain is counted. One that runs out of steps may have up to 50 meV left. The size correction (after Kumagai and Oba) uses a static permittivity of 8.1 to 10.0 by axis.", "Only the nearest neighbours are listed, so longer bonds may be left out.", "The remaining notes are on the crystal's structure and ground state.", "The gap in r²SCAN+rVV10 is typically 20 to 30% too narrow, by our tests."], "caution": "Some of these results are doubtful; see the notes after them.", "structure": {"cell": {"a": 9.302, "b": 4.739, "c": 9.03, "beta": 118.32}, "sites": [["Ba", "4e", 0, 0.1437, 0.25], ["S", "8f", 0.1612, 0.353, 0.0221]], "relaxed_in": "r²SCAN+rVV10", "starting_structure": "a measured one from the Crystallography Open Database"}, "values": {"host_band_gap_eV": 3.47, "stable_charges": [1, 0, -1], "transition_levels": [{"charges": "+1/0", "above_valence_band_eV": 0.96, "below_conduction_band_eV": 2.5}, {"charges": "0/-1", "above_valence_band_eV": 2.05, "below_conduction_band_eV": 1.42}]}, "ground_state": {"method": "r²SCAN+rVV10", "program": "our DFT code", "energy_above_hull_meV_per_atom": 6, "magnetic_order": "none"}, "notes_on_the_results": {"notes": ["VASP then ran DD-RSH-CAM on three of the defect's structures and on the perfect cell, with the atoms held. Those are the states that were stable in r²SCAN or might become so, and the hybrid hasn't tested any other charge. The valence-band top is the perfect cell's highest level, moved by r²SCAN's step from its k-point to the true top, and the gap of 3.5 eV is DD-RSH-CAM's by our DFT code. DD-RSH-CAM's share of exact exchange falls from 100% at short range to 21% at long range, which is the inverse of the crystal's electronic permittivity, and is half way between at 0.4 Å.", "As the Fermi level rises through the gap, the defect's charge goes from +1 to 0, then −1. (+1/0) lies 0.96 eV above the valence-band top and 2.50 eV below the conduction-band bottom. (0/−1) lies 2.05 eV above the valence-band top and 1.42 eV below the conduction-band bottom.", "Counting from the valence-band top, the study from r²SCAN+rVV10's energies, in HSE06's gap of 2.7 eV, has (+1/0) at 0.46 eV; (0/−1) at 1.54 eV. That puts (+1/0) 2.25 eV and (0/−1) 1.17 eV below HSE06's conduction-band bottom.", "At a charge of −1, it has 2 S at 2.10 to 2.17 Å, where S had 1 S at 2.11 Å, and lies 0.7 Å off the site, and one S atom has moved 1.6 Å towards the defect's site. At a charge of 0, with one unpaired electron and 53% of the atoms' spin on one P, it has 2 S at 2.06 Å, where S had 1 S at 2.11 Å, and lies 0.5 Å off the site, and one S atom has moved 1.5 Å towards the defect's site. At a charge of +1, it has 2 S at 2.05 Å, where S had 1 S at 2.11 Å, and lies 1.0 Å off the site, and one S atom has moved 1.2 Å towards the defect's site.", "At a charge of +1, DD-RSH-CAM leaves a force of 0.9 eV/Å, net of any in the perfect cell, on an atom, so that state might gain up to some tenths of an eV by relaxing.", "The remaining notes are on the crystal's structure and ground state.", "Learned potentials relaxed some other structures of this formula and put them higher, and DFT didn't calculate them, so one may still be lower."]}, "run_times": {"this_property": ["Our DFT code, r²SCAN DFPT permittivity and Born charges with their ground state (6 atoms, 98 k-points, further k-points of its own for the field's response): 14 s on 16 vCPUs (AMD EPYC).", "Our DFT code, RPA@r²SCAN dielectric matrix at one q-point with its ground state (6 atoms, 3 k-points, 731 empty bands, 150 eV screening cutoff): 6 s on 16 vCPUs (AMD EPYC).", "Our DFT code, DD-RSH-CAM single point (6 atoms, 64 k-points): 39 s on 16 vCPUs (AMD EPYC).", "Our DFT code, DD-RSH-CAM's screened stand-in single point with band energies (6 atoms, 64 k-points, bands at 2 k-points): 39 s on 16 vCPUs (AMD EPYC).", "Our DFT code, r²SCAN single point, 2 runs (6 atoms): 5 s (64 k-points) and 9 s (240 k-points) on 4 vCPUs (AMD EPYC).", "Our DFT code, r²SCAN single point with band energies, 3 runs (6 atoms): from 6 s (64 k-points, bands at 20 k-points) to 10 s (64 k-points, bands at 103 k-points) on 4 vCPUs (AMD EPYC), summing to 23 s.", "Our DFT code, HSE06 single point with band energies (6 atoms, 64 k-points, bands at 2 k-points): 34 s on 16 vCPUs (AMD EPYC).", "Our DFT code, r²SCAN DFPT Γ-point phonons, permittivity and Born charges with their ground state (6 atoms, 98 k-points, further k-points of its own for the field's response): 12 s on 16 vCPUs (AMD EPYC).", "pydefect, finite-size charge corrections, 14 runs: 2 to 3 s each on 4 vCPUs (AMD EPYC), summing to 29 s.", "Its runs, timed or not, include those on the perfect crystal, and the semilocal search for the defect's structures."]}}